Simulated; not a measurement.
{"title": "Ni dissolved in hexagonal NbN", "series": ["Guests in hexagonal NbN, between the sites", "Guests in hexagonal NbN, on the N site", "Guests in hexagonal NbN, on the Nb site", "Ni in conducting nitrides, between the sites", "Ni in conducting nitrides, on a metal's site", "Ni in conducting nitrides, on a non-metal's site"], "method": "Plane-wave PAW DFT in our DFT code, in a neutral periodic cell of the ideal crystal, of fixed size, at 0 K, with no zero-point energy or spin–orbit coupling. The learned potential PET-OMat-S 1.0 proposed starting structures, and gives none of the values. r²SCAN relaxed them with quicker settings: a 2×2×2 k-mesh, a smearing of 0.2 eV, coarser grids, larger cores for a host's late metals, and plane waves that fade out around 390 eV. r²SCAN's energies are single points at those structures, on a 6×6×6 mesh (interpolated from a coarser one) with that cutoff at 510 eV and a search for lower electronic and magnetic states, and are extrapolated from a smearing of 0.1 eV to none. PBEsol, RPBE and optB86b-vdW gave single points on the coarse mesh, with spin only where r²SCAN has moments and with those structures stretched to each one's own lattice, and take r²SCAN's correction for the mesh.", "definitions": "A solution energy is that of putting one guest atom in the crystal, and is positive where that costs energy. The guest comes from face-centred cubic Ni, whose atoms' moments, in μB, are 0.7 in r²SCAN, 0.6 in PBEsol, 0.7 in RPBE and 0.6 in optB86b-vdW. A removed host atom goes to a reservoir at either of two limits. Each is where the host meets that pure element (body-centred cubic Nb; N₂ gas) or, if that comes first, where the other element's vacancies cost nothing. Each method has its own limits, which are named as in r²SCAN. These are outer bounds, which ignore antisites, the host's other compounds and any that the guest would form. A relaxation volume is by how much the defect would swell the crystal at a fixed shape (which the bulk modulus also assumes), from the cell's pressure. The strain energy is roughly what that swelling would take off the solution energy, and hasn't been taken off. A route's highest saddle includes the making of any vacancy, and so is its activation energy in equilibrium, along its easiest direction. Routes and sites that aren't listed aren't compared, and may be lower.", "known_errors": "These solution energies haven't been checked against measurements. Interstitials' barriers in compounds haven't been checked against measurements. In compounds, activation energies were on average 51% off the measured ones, and 9 of 10 were too high. That misses our mark for the values. In tests, a final mesh 1.6 times as dense moved 9 solution energies by 0.03 eV on average (0.9% of their size, and 0.06 eV at most). Cells of twice the size moved 15 solution energies by 0.05 eV on average (1.4% of their size, and 0.19 eV at most). VASP in our DFT code's place moved 9 solution energies by 0.01 eV on average (0.3% of their size, and 0.03 eV at most).", "host": {"name": "hexagonal NbN", "structure": "WC type", "space_group": "P-6m2 (187)", "r²SCAN lattice constants, Å": [2.953, 2.953, 2.876], "r²SCAN bulk modulus, GPa": 332, "supercell": "128 sites, at least 11.5 Å from their images", "formation energy, eV per atom": {"r²SCAN": -1.33, "PBEsol": -1.33, "RPBE": -0.95, "optB86b-vdW": -1.34}, "r²SCAN mean Bader charges, e": {"Nb": 1.59, "N": -1.59}, "r²SCAN chemical potentials, in eV from the pure elements'": {"Nb-rich": {"Nb": 0.0, "N": -2.66}, "N-rich": {"Nb": -2.66, "N": 0.0}}}, "sites": {"on the Nb site": {"solution energy, eV": {"against pure Nb": {"r²SCAN": 3.68, "PBEsol": 3.46, "RPBE": 3.21, "optB86b-vdW": 3.46}, "Nb-rich": {"r²SCAN": 3.68, "PBEsol": 3.46, "RPBE": 3.21, "optB86b-vdW": 3.46}, "N-rich": {"r²SCAN": 1.02, "PBEsol": 0.8, "RPBE": 1.3, "optB86b-vdW": 0.79}}, "agreement": "r²SCAN, PBEsol, RPBE and optB86b-vdW put its value against pure Nb from 3.21 to 3.68 eV, a spread of 13% of r²SCAN's value.", "in r²SCAN": {"guest's nearest atoms' distances, Å": {"N": [2.13, 2.13, 2.13, 2.53, 2.53, 2.54], "Nb": [2.57]}, "guest's Bader charge, e": 0.38, "guest's Bader volume, Å³": 11.1, "guest's moment, μB": 0.0, "relaxation volume, Å³": -3.1, "those distances in the perfect crystal, Å": {"N": [2.23, 2.23, 2.23, 2.23, 2.23, 2.23], "Nb": [2.88, 2.88]}, "guest's distance from the site, Å": 0.27, "largest move of a host atom, Å": 0.12, "strain energy of the fixed cell, eV": 0.01, "atoms around the guest (x y z from it, Å)": "N -1.53 -0.88 -1.19; N 0.00 1.76 -1.19; N 1.53 -0.88 -1.19; N -1.57 -0.91 1.77; N 0.00 1.81 1.77; N 1.57 -0.91 1.77; Nb 0.00 0.00 -2.57; Nb -2.92 -0.02 0.28; Nb -1.47 -2.52 0.28; Nb -1.44 2.54 0.28; Nb 1.45 2.54 0.28; Nb 1.48 -2.52 0.28; Nb 2.92 -0.02 0.28; Nb 0.00 0.00 3.03"}}, "on the N site": {"solution energy, eV": {"against pure N": {"r²SCAN": 7.53, "PBEsol": 7.28, "RPBE": 6.48, "optB86b-vdW": 7.2}, "Nb-rich": {"r²SCAN": 4.88, "PBEsol": 4.61, "RPBE": 4.57, "optB86b-vdW": 4.53}, "N-rich": {"r²SCAN": 7.53, "PBEsol": 7.28, "RPBE": 6.48, "optB86b-vdW": 7.2}}, "agreement": "r²SCAN, PBEsol, RPBE and optB86b-vdW put its value against pure N from 6.48 to 7.53 eV, a spread of 14% of r²SCAN's value.", "in r²SCAN": {"guest's nearest atoms' distances, Å": {"Nb": [2.33, 2.33, 2.33, 2.33, 2.33, 2.33], "N": [2.92, 2.92, 2.99, 2.99, 2.99, 2.99, 2.99, 2.99]}, "guest's Bader charge, e": -0.82, "guest's Bader volume, Å³": 12.1, "guest's moment, μB": 0.0, "relaxation volume, Å³": 9.3, "those distances in the perfect crystal, Å": {"Nb": [2.23, 2.23, 2.23, 2.23, 2.23, 2.23], "N": [2.88, 2.88]}, "guest's distance from the site, Å": 0.0, "largest move of a host atom, Å": 0.1, "strain energy of the fixed cell, eV": 0.06, "atoms around the guest (x y z from it, Å)": "Nb 0.00 -1.79 1.49; Nb 0.00 -1.79 -1.49; Nb -1.55 0.90 1.49; Nb -1.55 0.90 -1.49; Nb 1.55 0.90 1.49; Nb 1.55 0.90 -1.49; N 0.00 0.00 2.92; N 0.00 0.00 -2.92; N -1.48 -2.60 0.00; N 1.48 -2.60 0.00; N -2.99 0.02 0.00; N 2.99 0.02 0.00; N -1.51 2.58 0.00; N 1.51 2.58 0.00"}}, "added, as an interstitial": {"solution energy, eV": {"r²SCAN": 5.89, "PBEsol": 5.76, "RPBE": 5.75, "optB86b-vdW": 5.78}, "agreement": "r²SCAN, PBEsol, RPBE and optB86b-vdW put it from 5.75 to 5.89 eV, a spread of 2% of r²SCAN's value.", "in r²SCAN": {"form": "The guest lies off the sites, 1.7 Å from the nearest.", "guest's nearest atoms' distances, Å": {"N": [1.85, 1.85, 1.85], "Nb": [2.35, 2.35, 2.35, 2.35, 2.35, 2.35]}, "guest's Bader charge, e": -0.24, "guest's Bader volume, Å³": 8.8, "guest's moment, μB": 0.25, "relaxation volume, Å³": 13.5, "atoms around the guest (x y z from it, Å)": "N 0.00 -1.85 0.00; N 1.60 0.93 0.00; N -1.60 0.93 0.00; Nb 1.57 -0.91 -1.49; Nb -1.57 -0.91 -1.49; Nb 0.00 1.81 -1.49; Nb 1.57 -0.91 1.50; Nb 0.00 1.81 1.50; Nb -1.57 -0.91 1.50; N 1.49 0.86 -2.88; N 0.00 -1.72 -2.88; N -1.49 0.86 -2.88; N 1.49 0.86 2.89; N 0.00 -1.72 2.89; N -1.49 0.86 2.89; N 2.97 -1.72 0.00; N -2.98 -1.72 0.00; N 0.00 3.44 0.00", "strain energy of the fixed cell, eV": 0.14}}}, "compared": {"Nb-rich": {"lowest of these sites": {"r²SCAN": "Nb site", "PBEsol": "Nb site", "RPBE": "Nb site", "optB86b-vdW": "Nb site"}, "each route's highest saddle over the guest on its lowest site, eV": {"as an interstitial": {"r²SCAN": 6.24, "PBEsol": 6.19, "RPBE": 6.15, "optB86b-vdW": 6.12}, "by Nb vacancies": {"r²SCAN": 5.52, "PBEsol": 5.99, "RPBE": 5.07, "optB86b-vdW": 5.93}, "by N vacancies": {"r²SCAN": 5.16, "PBEsol": 4.81, "RPBE": 4.83, "optB86b-vdW": 4.78}}, "lowest of these routes": {"r²SCAN": "by N vacancies", "PBEsol": "by N vacancies", "RPBE": "by N vacancies", "optB86b-vdW": "by N vacancies"}}, "N-rich": {"lowest of these sites": {"r²SCAN": "Nb site", "PBEsol": "Nb site", "RPBE": "Nb site", "optB86b-vdW": "Nb site"}, "each route's highest saddle over the guest on its lowest site, eV": {"as an interstitial": {"r²SCAN": 8.89, "PBEsol": 8.85, "RPBE": 8.06, "optB86b-vdW": 8.79}, "by Nb vacancies": {"r²SCAN": 2.86, "PBEsol": 3.32, "RPBE": 3.16, "optB86b-vdW": 3.26}, "by N vacancies": {"r²SCAN": 13.14, "PBEsol": 12.8, "RPBE": 10.56, "optB86b-vdW": 12.79}}, "lowest of these routes": {"r²SCAN": "by Nb vacancies", "PBEsol": "by Nb vacancies", "RPBE": "by Nb vacancies", "optB86b-vdW": "by Nb vacancies"}}}, "run_times": ["r²SCAN relaxation of the perfect supercell, in our DFT code (128 atoms): 78 s on 16 vCPUs (AMD EPYC).", "r²SCAN single points at the full cutoff, on the fine mesh with a search for lower electronic states, and on the coarse mesh, in our DFT code, 6 runs (128 to 129 atoms): 542 to 1,573 s each on 16 vCPUs (AMD EPYC).", "single points in PBEsol, RPBE, optB86b-vdW, in our DFT code, 4 runs (128 to 129 atoms): 111 to 1,811 s each on 8 vCPUs (AMD EPYC).", "relaxations of a reference crystal or molecule in each functional, in our DFT code, 8 runs (1 to 2 atoms): 7 to 19 s each on 8 vCPUs (AMD EPYC).", "a search for single sites' forms with the learned potential PET-OMat-S 1.0, which only proposes structures, 2 runs (128 atoms): 42 to 114 s each on 4 vCPUs (AMD EPYC).", "r²SCAN relaxations of one site, in our DFT code, 2 runs (128 atoms): 213 to 232 s each on 8 vCPUs (AMD EPYC).", "a search for forms and paths with the learned potential PET-OMat-S 1.0, which only proposes structures (129 atoms): 713 s on 8 vCPUs (Intel Xeon).", "a stretch of the search for the lowest path, which is many r²SCAN relaxations and elastic bands, in our DFT code, 5 runs (129 atoms): 1,087 to 3,894 s each on 16 vCPUs (AMD EPYC, Intel Xeon).", "a search for forms and paths with the learned potential PET-MAD-S 1.6, which only proposes structures (129 atoms): 2,684 s on 8 vCPUs (AMD EPYC).", "single points in HSE06, in our DFT code (129 atoms): 98 s on one H100."]}